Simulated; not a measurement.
{"formula": "CeCu2Sn2", "space_group": "P4/nmm", "property": "orbital make-up of the electronic states", "method": {"name": "r²SCAN, with Löwdin's projections of the states", "program": "our DFT code", "known_error": "In our tests on 61 crystals, our DFT code and VASP agreed within 0.05 eV on a centre and 1 point on a share nine times in ten, but another choice of orbitals often changes a share by 10 to 60% of itself, and typically moves a centre by 0.1 eV, or by 0.3 for an early metal's d and 0.7 for a metal's p."}, "notes": ["Our DFT code projects the states on free atoms' orbitals, made orthogonal by Löwdin's method, and our own script averages over energy, so counts and shares are approximate.", "A shell's centre is the mean energy of the middle 80% of its filled states, over all its element's atoms, and its marks are the means around their 10% and 90% points. Its count includes its share of the bonds, so a formally empty shell has one too.", "Energies are from the Fermi level, and states are counted down to −12 eV, or −17 for Ce 5d, Sn 5s and Sn 5p. A shell may have gaps between its marks, so its centre is a mean and needn't be a level. Weight in a distant band can pull a mark far out, and the centre too.", "Densities of states are of both spins, and are converged to about 5%, except beside narrow peaks and in dips. Those at the Fermi level are averaged over about 0.1 eV, so beside a steep edge they take in its tail.", "The rest of the states lies in shells that aren't named, such as most elements' outer s, or in no orbital, as between the atoms. Most metals' empty p shells aren't projected on, so their neighbours' counts and shares take in part of that weight.", "The d shell of Ce is wide enough to take in part of the neighbours' states, so its weight in the filled states and at the Fermi level can be too high.", "These states are calculated without spin–orbit coupling, which would split Ce 4f and Sn 5p.", "The remaining notes are on the crystal's structure and ground state.", "r²SCAN leaves the 4f electron of trivalent Ce at the Fermi level, which can make an insulator a metal. A partly filled 4f shell has several states in r²SCAN, and a calculation can end in one that is up to 0.1 eV per atom above the lowest.", "r²SCAN can give a metal moments that are too large, or that the real one lacks, and can choose the wrong order."], "caution": "The crystal's structure or ground state is in some doubt; see the notes after the results.", "values": {"filled_shells": {"Ce 5d": {"electrons_per_atom": 2.2, "centre_eV": -2.31, "lower_mark_eV": -6.9, "upper_mark_eV": -0.4}, "Ce 4f": {"electrons_per_atom": 1.2, "centre_eV": -0.47, "lower_mark_eV": -1.4, "upper_mark_eV": -0.2}, "Cu 3d": {"electrons_per_atom": 9.7, "centre_eV": -3.35, "lower_mark_eV": -4.1, "upper_mark_eV": -2.5}, "Sn 5s": {"electrons_per_atom": 1.4, "centre_eV": -7.67, "lower_mark_eV": -9.8, "upper_mark_eV": -2.7}, "Sn 5p": {"electrons_per_atom": 3.0, "centre_eV": -2.92, "lower_mark_eV": -6.0, "upper_mark_eV": -0.7}}, "states_at_the_fermi_level_per_eV_per_atom": 0.46, "mean_states_per_eV_per_atom_in_ranges_from_the_fermi_level": {"−1.5 to 0 eV": 0.64, "−0.3 to 0 eV": 0.57, "0 to 0.3 eV": 0.45, "0 to 1.5 eV": 1.51}, "shares_at_the_fermi_level_percent": {"Sn 5p": 31, "Ce 4f": 27, "Ce 5d": 23, "Cu 3d": 10, "Sn 5s": 4, "the rest": 6}, "states_at_the_fermi_level_per_eV_per_atom_of_its_element": {"Ce 5d": 0.53, "Ce 4f": 0.62, "Cu 3d": 0.11, "Sn 5s": 0.048, "Sn 5p": 0.35}}, "structure": {"origin_choice": 2, "cell": {"a": 4.487, "c": 10.491}, "sites": [["Ce", "2c", 0.25, 0.25, 0.2391], ["Cu", "2a", 0.75, 0.25, 0], ["Cu", "2c", 0.25, 0.25, 0.6335], ["Sn", "2b", 0.75, 0.25, 0.5], ["Sn", "2c", 0.25, 0.25, 0.8744]], "relaxed_in": "r²SCAN", "starting_structure": "a calculated one from the Materials Project"}, "ground_state": {"method": "r²SCAN", "program": "our DFT code", "energy_above_hull_meV_per_atom": 0, "magnetic_order": "antiferromagnetic"}, "notes_on_the_results": {"notes": ["Within 1.5 eV of the Fermi level the density of states, per eV and atom and averaged over about 0.1 eV, is highest (4.37) at +1.45 eV. Within 1.5 eV of the Fermi level it is lowest (0.42) at +0.10 eV.", "The remaining notes are on the crystal's structure and ground state.", "Learned potentials relaxed some other structures of this formula and put them higher, and DFT didn't calculate them, so one may still be lower."]}, "run_times": {"this_property": ["Our DFT code, r²SCAN single point with density of states (20 atoms, 144 k-points, 847-point k-mesh for the density of states, spin-polarised): 4.8 min on 16 vCPUs (AMD EPYC)."]}}